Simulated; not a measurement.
{"formula": "AsO2", "space_group": "Pnma", "property": "point defect", "of": {"defect": "Cl on O's site", "site": ["O", "4c", 0.2495, 0.25, 0.0555]}, "method": {"name": "HSE06 supercell at one k-point, with the atoms held where r²SCAN+rVV10 left them after a search in PBEsol, and corrected for its size", "program": "VASP 6.6.1, with our DFT code for the band gap and the permittivities, and pydefect 0.10.1 for the correction", "known_error": "Twenty donors' levels were 0.13 eV from measured ones on average, but the eight deeper than 0.1 eV were 0.3 off and the worst 1.2."}, "notes": ["Charges from +1 to −1 were calculated, in a supercell of 96 atoms whose images lie 11.1 Å apart. There, at one mean-value k-point, away from Γ, VASP relaxed 13 defect structures with PBEsol, and then, with r²SCAN+rVV10, the best at each charge that the defect held. A relaxation stops, often at its first step in the second functional, once it is predicted to gain under 4 meV more in the first or 8 meV in the second, and that gain is counted. One that runs out of steps may have up to 50 meV left. The size correction (after Kumagai and Oba) uses a static permittivity of 5.6 to 14.2 by axis. Of two sites it is on the one that is lowest at a charge of +1, by 0.27 eV in PBEsol. Its other charges were started only there, and on another site its levels may differ.", "Only the nearest neighbours are listed, so longer bonds may be left out.", "The remaining notes are on the crystal's structure and ground state.", "The gap in r²SCAN+rVV10 is typically 20 to 30% too narrow, by our tests."], "caution": "Some of these results are doubtful; see the notes after them.", "values": {"host_band_gap_eV": 5.53, "stable_charges": [1, -1], "transition_levels": [{"charges": "+1/-1", "above_valence_band_eV": 3.19, "below_conduction_band_eV": 2.34}]}, "structure": {"cell": {"a": 8.458, "b": 5.242, "c": 7.251}, "sites": [["As", "4c", 0.0722, 0.25, 0.1731], ["As", "4c", 0.2665, 0.25, 0.8044], ["O", "4c", 0.2495, 0.25, 0.0555], ["O", "4c", 0.4069, 0.25, 0.4434], ["O", "8d", 0.0846, 0.5045, 0.321]], "relaxed_in": "r²SCAN+rVV10", "starting_structure": "a measured one from the Crystallography Open Database"}, "ground_state": {"method": "r²SCAN+rVV10", "program": "our DFT code", "energy_above_hull_meV_per_atom": 0, "magnetic_order": "none"}, "notes_on_the_results": {"notes": ["VASP then ran HSE06 on three of the defect's structures and on the perfect cell, with the atoms held. Those are the states that were stable in r²SCAN or might become so, and the hybrid hasn't tested any other charge. The valence-band top is the perfect cell's highest level, moved by r²SCAN's step from its k-point to the true top, and the gap of 5.5 eV is HSE06's by our DFT code.", "As the Fermi level rises through the gap, the defect's charge goes from +1 to −1. (+1/−1) lies 3.19 eV above the valence-band top and 2.34 eV below the conduction-band bottom. It takes more than one electron at once (negative U), and there the charge 0 lies 0.81 eV higher.", "Counting from the valence-band top, the study from r²SCAN+rVV10's energies, in the same gap, has (+1/−1) at 3.09 eV.", "At a charge of +1, it has 1 As at 2.13 Å, where O had 2 As at 1.72 to 1.83 Å (of which 1 As is now 2.88 Å away), and one As atom has moved 1.2 Å away from the defect's site. At a charge of −1, it has 2 As at 2.50 to 2.89 Å and 4 O at 2.89 to 3.01 Å, where O had 2 As at 1.72 to 1.83 Å and 2 O at 2.55 Å, and lies 0.4 Å off the site, and one O atom has moved 1.5 Å away from the defect's site.", "It didn't settle on every site, so a lower one may have been missed.", "HSE06 often makes so wide a gap too narrow, by a few tenths of an eV or, in the widest, by over 2 eV, so levels may lie further from one edge or both than is given, and one just inside the true gap may be missed.", "The remaining notes are on the crystal's structure and ground state.", "Only estimates put some other structures of this formula higher, so one may still be lower. They rest partly on a stored DFT result in ABINIT's r²SCAN, shifted by a fit to the scale of our DFT code's r²SCAN+rVV10, and partly on structures that a learned potential relaxed, and DFT didn't."]}, "run_times": {"this_property": ["Our DFT code, r²SCAN single point, 2 runs (24 atoms): 12 s (36 k-points) and 29 s (120 k-points) on 4 vCPUs (AMD EPYC).", "Our DFT code, r²SCAN single point with band energies, 3 runs (24 atoms, 36 k-points): from 8 s (bands at 27 k-points) to 12 s (bands at 66 k-points) on 16 vCPUs (AMD EPYC), summing to 31 s.", "Our DFT code, r²SCAN single point with band energies (24 atoms, 64 k-points, bands at 4 k-points): 18 s on 4 vCPUs (AMD EPYC).", "Our DFT code, HSE06 single point with band energies (24 atoms, 24 k-points, bands at 4 k-points): 97 s on 16 vCPUs (AMD EPYC).", "Our DFT code, r²SCAN DFPT Γ-point phonons, permittivity and Born charges with their ground state (24 atoms, 36 k-points, further k-points of its own for the field's response): 63 s on 16 vCPUs (AMD EPYC).", "pydefect, finite-size charge corrections, 14 runs: 2 to 4 s each on 4 vCPUs (AMD EPYC), summing to 40 s.", "Its runs, timed or not, include those on the perfect crystal, and the semilocal search for the defect's structures."]}}